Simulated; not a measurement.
{"formula": "BiI3", "space_group": "R-3", "property": "point defect", "of": {"defect": "interstitial Bi"}, "method": {"name": "r²SCAN+rVV10 supercell at one k-point, searched from several starting structures in PBEsol, corrected for its size, and set against HSE06's band edges", "program": "VASP 6.6.1, with our DFT code for the band edges and the permittivity, and pydefect 0.10.1 for the correction"}, "notes": ["Charges from +3 to −1 were calculated, in a supercell of 48 atoms whose images lie 13.5 Å apart. There, at one mean-value k-point, away from Γ, VASP relaxed 27 defect structures with PBEsol, and then, with r²SCAN+rVV10, the best at each charge that the defect held. A relaxation stops, often at its first step in the second functional, once it is predicted to gain under 4 meV more in the first or 8 meV in the second, and that gain is counted. One that runs out of steps may have up to 50 meV left. The size correction (after Kumagai and Oba) uses a static permittivity of 6.1 to 16.1 by axis.", "Each charge's spin was chosen at a k-point that splits degenerate levels, and in PBEsol unless another came close there, so a higher one may be the true one. Only the nearest neighbours are listed, so longer bonds may be left out. In such a compound of Bi, HSE06's gap may be too wide as well as too narrow, and the levels' depths err with it. The edges' error also passes into the formation energies of charged states, and of those with a shallow or localised carrier.", "The remaining notes are on the crystal's structure and ground state.", "Without spin–orbit coupling, the gap in r²SCAN+rVV10 of a compound of Pb, Bi or Po can be far wider than the real one, as it is in PbTe and Bi₂Te₃.", "With spin–orbit coupling a gap in r²SCAN+rVV10 is usually too narrow, so it needn't be nearer the real one than the gap without."], "caution": "Some of these results are doubtful; see the notes after them.", "values": {"host_band_gap_eV": 3.08, "stable_charges": [3, -1], "further_charges_may_be_stable": true, "transition_levels": [{"charges": "+3/-1", "above_valence_band_eV": 1.8, "below_conduction_band_eV": 1.28}], "formation_energy_with_fermi_level_at_valence_band_top_eV": {"+3": -3.81, "+2": -1.88, "+1": 0.07, "0": 1.88, "-1": 3.41}, "formation_energy_with_fermi_level_in_mid_gap_eV": 0.82, "growth_for_these_energies": {"chemical_potentials_from_elements_at_0_K_eV": {"Bi": 0.0}, "in_equilibrium_with": ["elemental Bi"]}, "capture_of_a_carrier": {"charge_before": 0, "captures": "electron", "zero_phonon_line_eV": 1.56, "relaxation_energy_eV": 0.34, "mean_phonon_energy_meV": 13, "huang_rhys_factor": null, "classical_barrier_to_nonradiative_capture_eV": null, "emission_peak_if_radiative_eV": 1.22, "emission_width_at_300_K_eV": 0.31}}, "structure": {"cell": {"a": 7.55, "c": 20.871}, "sites": [["Bi", "6c", 0, 0, 0.1666], ["I", "18f", 0.0033, 0.3353, 0.9198]], "relaxed_in": "r²SCAN+rVV10", "starting_structure": "a measured one from the Crystallography Open Database"}, "ground_state": {"method": "r²SCAN+rVV10", "program": "our DFT code", "energy_above_hull_meV_per_atom": 0, "magnetic_order": "none"}, "notes_on_the_results": {"notes": ["Aligned by the mean electrostatic potential, HSE06's valence-band top lies 0.26 eV below r²SCAN+rVV10's, and its conduction-band bottom 0.11 eV above r²SCAN+rVV10's, whose gap is 2.71 eV with the supercell's settings. These values leave out spin–orbit coupling, which narrows the ground state's gap by 1.22 eV. Unless it is said below, a deep level stays put while those edges move, so its depth changes by that edge's shift.", "The level (+3/−1) takes more than one electron at once (negative U), and there the charge +2 lies 0.12 eV higher, +1 lies 0.27 eV higher and 0 lies 0.28 eV higher.", "At a charge of +3, it has 6 I at 3.14 Å. At a charge of −1, it has 1 I at 2.77 Å and 2 Bi at 3.05 Å, and one I atom has moved 1.8 Å away from it.", "At a charge of +1 it or the atoms near it can rearrange, but the best such structure that was found misses being stable by 0.27 eV where it comes nearest: it has 4 I at 2.97 to 3.59 Å and 1 Bi at 3.12 Å, and one Bi atom has moved 1.6 Å away from it.", "By these energies the crystal can't form from I₂ at 1000 K and 1 bar (−1.06 eV for I), so the growth that needs the least of that gas is taken, whether or not it is the best.", "At a charge of 0 the defect can capture an electron from the conduction-band bottom, which frees 1.56 eV. The atoms then move, by 5.7 amu^½ Å in mass-weighted distance, and give 0.34 eV to phonons, so the emission peaks at 1.22 eV. Of that relaxation, 0.13 eV is the correction for the cell's size, mostly for the ions' polarisation beyond it. The motion and its forces are only those within the cell. By the forces that set off that motion, the phonons' mean energy is 13 meV. That makes the band 0.16 eV wide at half its height in the cold, and 0.31 eV at 300 K. The classical barrier to capture and the Huang–Rhys factor are too sensitive to the small forces that were left on the initial structure to be given. Any error in HSE06's gap passes into these energies. This capture is at the level (0/−1), 1.53 eV above the valence-band top and 1.56 eV below the conduction-band bottom. That isn't among the levels above, since the state at a charge of 0 misses being stable by 0.28 eV where it comes nearest. In that state, with one unpaired electron and 54% of the atoms' spin on one Bi and one I, it has 1 I at 2.76 Å and 2 Bi at 3.15 Å, and one I atom has moved 1.8 Å away from it. Stiff modes rule the phonons' mean energy, so a Huang–Rhys factor made from it would be a lower bound. The electron is taken from its band's edge, though by this method it first traps itself in this crystal, by 0.33 eV, which would lower the zero-phonon line by as much. In our tests in GaN, this method's emission peaks were 0.15 to 0.9 eV too low.", "At a charge of −1 at least one starting structure didn't settle, or rearranged the whole cell, and is left out. The search stops at a charge of +3, though the defect has more electrons to lose. So a level may be missing, and the formation energy too high where the Fermi level is low. At a charge of −1, besides the usual starting structures, one of the structures began with this Bi in the void that it takes at a charge of +1, and one in another void that was used for the positive charges. No such starting structure gave a lower state that holds its charge.", "With the Fermi level less than 1.27 eV above the valence-band top its energy is below zero, so it would form until it had pushed the Fermi level back."], "on_the_method": {"known_error": "This sort of defect wasn't checked systematically, but donors' levels deeper than 0.1 eV were 0.4 eV from measured ones on average, and anion vacancies' 0.6 eV; formation energies were 0.5 eV off for Schottky and Frenkel pairs, nearly all in halides, and a like calculation of neutral oxygen vacancies was 0.8 eV off."}}, "run_times": {"this_property": ["Our DFT code, r²SCAN single point, 2 runs (8 atoms): 5 s (3×3×3 k-mesh) and 10 s (5×5×5 k-mesh) on 4 vCPUs (AMD EPYC).", "Our DFT code, r²SCAN single point with band energies, 3 runs (8 atoms, 3×3×3 k-mesh): from 9 s (bands at 25 k-points) to 12 s (bands at 52 k-points) on 4 vCPUs (AMD EPYC), summing to 32 s.", "Our DFT code, HSE06 single point with band energies (8 atoms, 3×3×3 k-mesh, bands at 4 k-points): 55 s on 16 vCPUs (AMD EPYC).", "Our DFT code, r²SCAN single point with band energies (8 atoms, 4×4×4 k-mesh, bands at 4 k-points): 13 s on 4 vCPUs (AMD EPYC).", "Our DFT code, r²SCAN DFPT Γ-point phonons, permittivity and Born charges with their ground state (8 atoms, 4×4×4 k-mesh, further k-points of its own for the field's response): 80 s on 4 vCPUs (AMD EPYC 9R45).", "pydefect, finite-size charge corrections, 31 runs: 2 to 4 s each on 4 vCPUs, summing to 69 s.", "Its runs, timed or not, include those on the perfect crystal, and any on an element, but not those behind its hull of competing phases."]}}